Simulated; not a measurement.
{"formula": "W2Fe3Co", "space_group": "P6_3/mmc", "property": "plasma frequency and Fermi velocity", "method": {"name": "r²SCAN", "program": "The DFT code and BoltzTraP2 26.3.1", "known_error": "In our tests on 28 metals, its plasma frequencies missed the measured ones by 13% in the median and were mostly too high, most of all in the magnets Fe and FeSn, at 1.7 and 2.6 times the measured."}, "notes": ["BoltzTraP2 interpolated the bands from 675 irreducible k-points. The sums over the Fermi surface are at 300 K, without spin–orbit coupling. The plasma frequency is Drude's, unscreened. All electrons are taken to have one mean free path λ, which isn't calculated. Correlations that make electrons heavier are left out.", "These are the figures of the magnetic order that is given, and can change much with that order.", "The remaining notes are on the crystal's structure and ground state.", "r²SCAN puts the magnetic metals Cr, Fe and Co too low in energy beside many of their compounds, so one that has been made can seem unstable, most of all where that element is among its competing phases.", "r²SCAN can give a metal moments that are too large, or that the real one lacks, and can choose the wrong order."], "values": {"plasma_frequency_eV": 2.5, "rms_fermi_velocity_1e5_m_per_s": 2.07, "resistivity_times_mean_free_path_1e-16_ohm_m2": 17.9, "lowest_plasma_frequency_eV": 2.36, "highest_plasma_frequency_eV": 2.77, "resistivity_times_mean_free_path_along_best_axis_1e-16_ohm_m2": 15.2, "resistivity_times_mean_free_path_along_worst_axis_1e-16_ohm_m2": 19.6, "spin_polarisation_of_current_percent": 10}, "structure": {"cell": {"a": 4.768, "c": 7.741}, "sites": [["W", "4f", "1/3", "2/3", 0.0585], ["Fe", "6h", 0.8305, 0.661, 0.25], ["Co", "2a", 0, 0, 0]], "relaxed_in": "r²SCAN", "starting_structure": "a calculated one from the Alexandria database"}, "ground_state": {"method": "r²SCAN", "program": "dft", "energy_above_hull_meV_per_atom": 197, "magnetic_order": "ferromagnetic"}, "notes_on_the_results": {"notes": ["The plasma frequency is 2.36 eV in the ab plane and 2.77 along c, with a root mean square of 2.50.", "The resistivity times λ is 19.6 × 10⁻¹⁶ Ω m² in the ab plane and 15.2 along c, with a harmonic mean of 17.9.", "The mean plasma frequency is 1.86 eV for the majority spin and 1.68 eV for the minority spin, which add in squares. In these sums the two spins have 0.27 and 0.44 states per eV and atom, with root-mean-square velocities of 2.51 and 1.76 × 10⁵ m/s. With one relaxation time, the current's spin polarisation is 10%, in favour of the majority spin."]}, "run_times": {"this_property": ["r²SCAN single point with band energies, 8 runs (12 atoms, 847 k-points, spin-polarised): from 17 s (bands at 337 k-points) to 52 s (bands at 280 k-points) on 16 vCPUs, summing to 4.3 min.", "BoltzTraP2, band interpolation and Boltzmann transport, 4 runs (12 atoms): from 4 s (19 bands, 56 irreducible k-points) to 8 s (21 bands, 675 irreducible k-points) on 4 vCPUs (AMD EPYC), summing to 22 s.", "Together these used 70 vCPU-minutes."]}}